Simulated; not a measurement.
{"formula": "La2Ag4ZnAl3", "space_group": "P-4m2", "property": "relaxed structure and formation energy", "method": {"name": "r²SCAN", "program": "dft", "known_error": "On alloys and other crystals with few anions or none in our tests, it missed measured formation enthalpies by 0.05 eV per atom and volumes by 1.5% on average. Its competing phases and elements may have used any of our builds. Put on one zero, their energies agreed within 0.13 meV per atom in nine of ten, but about one magnetic run in fifty ended in another state."}, "notes": ["A learned potential took the relaxation's first steps, and DFT finished it. No distortion of lower symmetry was looked for, except any that an order of spins or orbitals brings, so the crystal may be unstable against one.", "The hull is built from a list of measured and predicted phases of these elements, in the same method. Most of those were relaxed by a learned potential and then loosely by DFT, which in a few left the potential's cell as it was.", "In our tests the cohesive energies of 22 transition metals missed by 0.4 eV per atom on average, and a compound carries its elements' errors in proportion.", "The states at the Fermi level are averaged over about 0.1 eV.", "A label such as Ag1 counts that element's sites, in the structure's order.", "The formation energy is relative to double hcp La, fcc Ag, hcp Zn and fcc Al.", "Our list of phases has no other structure of this formula, so none was compared."], "values": {"formation_energy_eV_per_atom": -0.338, "energy_above_hull_meV_per_atom": 51, "cohesive_energy_eV_per_atom": 3.5, "band_gap_eV": 0.0, "states_at_fermi_level_per_eV_per_atom": 0.71, "unenhanced_sommerfeld_coefficient_mJ_per_K2_per_mol_of_atoms": 1.68, "density_g_per_cm3": 6.67, "volume_Å3_per_atom": 21.32, "magnetic_order": "none", "dimensions_of_bonding": 3, "is_polar": false, "nearest_neighbours_Å": {"Ag–Al": 2.55, "Ag–Zn": 2.62, "La–Al": 3.43}, "neighbours": {"La": "6 Al (4 at 3.43 and 2 at 3.45 Å), 8 Ag (4 at 3.43 and 4 at 3.47 Å) and 2 Zn at 3.45 Å", "Ag1 and Ag2": "4 Al at 2.64 Å, 4 Ag at 3.18 Å and 4 La at 3.47 Å [distorted cuboctahedron]", "Ag3": "3 Al (1 at 2.55 and 2 at 2.62 Å), 2 Zn at 2.62 Å and 4 La at 3.43 Å", "Zn": "4 Ag at 2.62 Å, 4 Al at 3.18 Å and 4 La at 3.45 Å", "Al1": "4 Ag at 2.62 Å, 4 Zn at 3.18 Å and 4 La at 3.45 Å", "Al2": "5 Ag (1 at 2.55 and 4 at 2.64 Å) and 4 La at 3.43 Å"}, "lowest_mixture_of_other_formulas": [{"formula": "La2Ag5Al5", "space_group": "Pmmm", "share_of_atoms": 0.42, "formation_energy_eV_per_atom": -0.394, "structure_is_from": "Alexandria"}, {"formula": "La14Ag51", "space_group": "P-6", "share_of_atoms": 0.255, "formation_energy_eV_per_atom": -0.253, "structure_is_from": "the Materials Project"}, {"formula": "LaZn2Al2", "space_group": "I4/mmm", "share_of_atoms": 0.25, "formation_energy_eV_per_atom": -0.507, "structure_is_from": "the Materials Project"}, {"formula": "LaAgAl", "space_group": "Imm2", "share_of_atoms": 0.075, "formation_energy_eV_per_atom": -0.439, "structure_is_by_analogy": true}], "energy_above_that_mixture_meV_per_atom": 51}, "structure": {"cell": {"a": 4.504, "c": 10.509}, "sites": [["La", "2g", 0, 0.5, 0.251], ["Ag", "1a", 0, 0, 0], ["Ag", "1b", 0.5, 0.5, 0], ["Ag", "2g", 0, 0.5, 0.6273], ["Zn", "1c", 0.5, 0.5, 0.5], ["Al", "1d", 0, 0, 0.5], ["Al", "2g", 0, 0.5, 0.8696]], "relaxed_in": "r²SCAN", "before_relaxation": {"source": "a calculated one from the Alexandria database", "space_group": "P-4m2", "cell": {"a": 4.503, "c": 10.658}, "sites": [["La", "2g", 0, 0.5, 0.2519], ["Ag", "1a", 0, 0, 0], ["Ag", "1b", 0.5, 0.5, 0], ["Ag", "2g", 0, 0.5, 0.6292], ["Zn", "1c", 0.5, 0.5, 0.5], ["Al", "1d", 0, 0, 0.5], ["Al", "2g", 0, 0.5, 0.8684]]}}, "notes_on_the_results": {"notes": ["No lower state came from starting with parallel or opposed spins."]}, "run_times": {"relaxation_and_ground_state": ["The learned potential PET-MAD, first guess at the structure, which DFT may not use (10 atoms): 13 s on 4 vCPUs (AMD EPYC).", "r²SCAN single point, 9 runs: from 10 s (10 atoms, 144 k-points, light settings) to 59 s (20 atoms, 72 k-points, spin-polarised, light settings) on 4 vCPUs (AMD EPYC), summing to 4.2 min.", "r²SCAN single point, 2 runs (20 atoms, 72 k-points, spin-polarised, light settings): 21 to 28 s each on 16 vCPUs (AMD EPYC).", "r²SCAN relaxation, 2 runs (10 atoms): 10 s (196 k-points, 6 steps) and 16 s (432 k-points, 4 steps) on 16 vCPUs (AMD EPYC).", "r²SCAN single point with band energies (10 atoms, 216 k-points, bands at 121 k-points): 12 s on 16 vCPUs (AMD EPYC).", "Together these used 41 vCPU-minutes."]}}